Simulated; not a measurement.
{"formula": "NaCl3", "space_group": "Pnma", "property": "relaxed structure and formation energy", "method": {"name": "r²SCAN", "program": "dft", "known_error": "On oxides and halides in our tests, it missed measured formation enthalpies by 0.07 eV per atom and volumes by 1% on average. Its competing phases and elements may have used any of our builds. Put on one zero, their energies agreed within 0.13 meV per atom in nine of ten, but about one magnetic run in fifty ended in another state."}, "notes": ["A learned potential took the relaxation's first steps, and DFT finished it. No distortion of lower symmetry was looked for, except any that an order of spins or orbitals brings, so the crystal may be unstable against one.", "The hull is built from a list of measured and predicted phases of these elements, in the same method. Most of those were relaxed by a learned potential and then loosely by DFT, which in a few left the potential's cell as it was.", "A label such as Cl1 counts that element's sites, in the structure's order.", "The formation energy is relative to bcc Na and Cl₂ molecules.", "The relaxed crystal is itself among the listed phases, one from the Materials Project.", "DFT overbinds the Cl₃⁻ ion. In our test of the free ion, Cl⁻ and Cl₂ bind by 1.07 eV in CCSD(T), but by 1.50 in r²SCAN and 1.29 in HSE06. So a crystal that holds it can seem more stable than it is, by about that difference for each ion. In our tests on three salts of Br₃⁻ and I₃⁻, which are measured from the solid halogens, r²SCAN and HSE06 differed by under 0.1 eV, against 0.6 to 0.7 for those of F₃⁻.", "The gap of a halide in r²SCAN is typically 25 to 35% too narrow, by our tests."], "structure": {"cell": {"a": 8.424, "b": 5.596, "c": 8.096}, "sites": [["Na", "4c", 0.1832, 0.25, 0.0594], ["Cl", "4c", 0.1219, 0.25, 0.552], ["Cl", "4c", 0.3592, 0.25, 0.363], ["Cl", "4c", 0.417, 0.25, 0.7919]], "relaxed_in": "r²SCAN", "before_relaxation": {"source": "a calculated one from the Open Quantum Materials Database", "space_group": "Pnma", "cell": {"a": 8.623, "b": 5.51, "c": 7.846}, "sites": [["Na", "4c", 0.1711, 0.25, 0.0357], ["Cl", "4c", 0.1245, 0.25, 0.5509], ["Cl", "4c", 0.3491, 0.25, 0.3557], ["Cl", "4c", 0.4264, 0.25, 0.7796]]}}, "values": {"formation_energy_eV_per_atom": -1.031, "energy_above_hull_meV_per_atom": 72, "cohesive_energy_eV_per_atom": 2.27, "band_gap_eV": 2.93, "gap_is_direct": true, "least_direct_gap_eV": 2.93, "density_g_per_cm3": 2.25, "volume_Å3_per_atom": 23.85, "magnetic_order": "none", "dimensions_of_bonding": 3, "is_polar": false, "nearest_neighbours_Å": {"Cl–Cl": 2.14, "Na–Cl": 2.8}, "neighbours": {"Na": "9 Cl at 2.80 to 3.48 Å [1 more Cl at 3.62 Å]", "Cl1": "2 Cl at 2.14 and 2.52 Å (179° apart) and 2 Na at 3.24 Å", "Cl2": "1 Cl at 2.52 Å and 4 Na (1 at 2.80, 1 at 2.87 and 2 at 3.24 Å)", "Cl3": "1 Cl at 2.14 Å and 3 Na (1 at 2.93 and 2 at 3.48 Å)"}, "lowest_mixture_of_other_formulas": [{"formula": "Cl2", "space_group": "Cmce", "share_of_atoms": 0.5, "formation_energy_eV_per_atom": -0.108, "structure_is_from": "the Materials Project"}, {"formula": "NaCl", "space_group": "Fm-3m", "share_of_atoms": 0.5, "formation_energy_eV_per_atom": -2.098, "structure_is_from": "the Materials Project"}], "energy_above_that_mixture_meV_per_atom": 72}, "notes_on_the_results": {"notes": ["Through its 9 Cl, Na shares faces with 2 Na, edges with 6 Na, and corners with 2 Na.", "Another structure of this formula, one from OQMD in space group R-3m, lies 13 meV per atom below the crystal. That structure has a formation energy of −1.043 eV per atom and 29.2 Å³ per atom, and is listed with 4 atoms in its primitive cell. On its own mesh of k-points, that structure's gap is 2.5 eV in r²SCAN.", "No moments survive from a start with parallel spins.", "The band gap is direct, at the zone-boundary point k = (0, 0, 0.5). Here k is in the reciprocal axes of the conventional cell."]}, "run_times": {"relaxation_and_ground_state": ["r²SCAN single point (16 atoms, 24 k-points, spin-polarised): 15 s on 4 vCPUs (AMD EPYC).", "r²SCAN relaxation (16 atoms, 24 k-points, 10 steps): 25 s on 4 vCPUs (AMD EPYC).", "r²SCAN relaxation (16 atoms, 120 k-points, 2 steps): 10 s on 16 vCPUs (AMD EPYC).", "r²SCAN single point with band energies (16 atoms, 24 k-points, bands at 54 k-points): 8 s on 16 vCPUs (AMD EPYC).", "r²SCAN single point with band energies (16 atoms, 24 k-points, bands at 9 k-points): 11 s on 4 vCPUs (AMD EPYC).", "Together these used 8.2 vCPU-minutes."]}}